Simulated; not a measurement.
{"formula": "CsTl2MgCl5", "space_group": "Immm", "property": "electric field gradients and quadrupole couplings", "method": {"name": "r²SCAN+rVV10", "program": "dft", "known_error": "In our tests on 74 crystals, 83 quadrupole couplings of various elements lay typically 10% from the measured ones, and within 25% four times in five, though small ones can be far off."}, "notes": ["The gradients are for atoms at rest. Vzz is the tensor's principal value of largest size. A coupling is the size of eQVzz/h, for the isotope's tabulated quadrupole moment Q (Stone, IAEA, INDC(NDS)-0833, 2021). A site's number counts its element's sites in the structure's order.", "Spin–orbit coupling is left out, which can move the gradients at and beside Tl. In our tests it moved some heavy elements' by next to nothing, and Bi's in Bi₂Se₃ by over half.", "We haven't compared a gradient at Tl with measurement, so the known error doesn't cover it.", "The remaining notes are on the crystal's structure and ground state.", "Without spin–orbit coupling, the gap in r²SCAN+rVV10 of a halide of Tl or Pb is typically about 10% too narrow.", "With spin–orbit coupling a gap in r²SCAN+rVV10 is usually too narrow, so it needn't be nearer the real one than the gap without."], "caution": "Some of these results are doubtful; see the notes after them.", "values": {"sites": {"Cs": {"Vzz_1e21_V_per_m2": 5.42, "asymmetry": 0.26, "isotope": "133Cs", "quadrupole_coupling_size_MHz": 0.45, "highest_NQR_line_MHz": 0.096}, "Tl": {"Vzz_1e21_V_per_m2": -5.15, "asymmetry": 0.1}, "Mg": {"Vzz_1e21_V_per_m2": -0.157, "asymmetry": 0.81, "isotope": "25Mg", "quadrupole_coupling_size_MHz": 0.755, "highest_NQR_line_MHz": 0.206}, "Cl1": {"Vzz_1e21_V_per_m2": 6.1, "asymmetry": 0.62, "Vzz_axis": "along a (towards a neighbouring Mg)", "isotope": "35Cl", "quadrupole_coupling_size_MHz": 12.0, "highest_NQR_line_MHz": 6.4}, "Cl2": {"Vzz_1e21_V_per_m2": 3.81, "asymmetry": 0.43, "Vzz_axis": "towards a neighbouring Mg", "isotope": "35Cl", "quadrupole_coupling_size_MHz": 7.53, "highest_NQR_line_MHz": 3.88}}}, "structure": {"cell": {"a": 4.895, "b": 7.404, "c": 14.92}, "sites": [["Cs", "2a", 0, 0, 0], ["Tl", "4j", 0.5, 0, 0.291], ["Mg", "2c", 0.5, 0.5, 0], ["Cl", "2d", 0.5, 0, 0.5], ["Cl", "8l", 0, 0.2363, 0.3787]], "relaxed_in": "r²SCAN+rVV10", "starting_structure": "a calculated one from the Alexandria database"}, "ground_state": {"method": "r²SCAN+rVV10", "program": "dft", "energy_above_hull_meV_per_atom": 32, "magnetic_order": "none"}, "notes_on_the_results": {"notes": ["By Löwdin's projections, Cl1's p orbital along the axis of Vzz holds 1.87 electrons, and the two across it 1.88 each on average; Cl2's p orbital along the axis of Vzz holds 1.84 electrons, and the two across it 1.86 each on average. These counts move charge from anions to cations, so they compare only between sites with like neighbours, and to about 0.03 electron. In our tests an imbalance of under 0.2 electron followed the gradient poorly.", "Where the asymmetry is near 1, Vzz's sign and axis say little."]}, "run_times": {"this_property": ["r²SCAN+rVV10 single point with electric field gradients (9 atoms, 135 k-points): 33 s on 4 vCPUs (Intel Xeon).", "r²SCAN+rVV10 single point (9 atoms, 135 k-points): 42 s on 4 vCPUs (Intel Xeon).", "Together these used 5.0 vCPU-minutes."]}}